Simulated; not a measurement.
{"formula": "Li2Ni3O6", "space_group": "P-1", "property": "magnetic ground state among collinear orders", "method": {"name": "r²SCAN+U (U = 2.4 eV on Ni)", "program": "dft", "known_error": "On oxides and halides with a U in our tests, it told rightly whether a magnet has a net moment or is an antiferromagnet in 158 of 184, missed measured ordered moments by 0.3 μB on average, and gave an order to 10 of 11 that really have none. Its competing phases and elements may have used any of our builds. Put on one zero, their energies agreed within 0.13 meV per atom in nine of ten, but about one magnetic run in fifty ended in another state."}, "notes": ["The moments are spins alone, and a site's is that within a sphere whose radius is about 0.4 of its atom's shortest bond.", "A label such as Ni2 counts that element's sites, in the structure's order.", "In our tests on oxides, the gap in r²SCAN with a U missed measured ones by 0.5 eV on average, and was about as often too wide as too narrow."], "caution": "Some of these results are doubtful; see the notes after them.", "structure": {"cell": {"a": 2.842, "b": 5.752, "c": 6.516, "alpha": 73.82, "beta": 78.35, "gamma": 87.56}, "sites": [["Li", "2i", 0.3376, 0.1972, 0.3032], ["Ni", "1a", 0, 0, 0], ["Ni", "2i", 0.3412, 0.6686, 0.3314], ["O", "2i", 0.1115, 0.082, 0.6963], ["O", "2i", 0.2064, 0.5776, 0.638], ["O", "2i", 0.4925, 0.2185, 0.9793]], "relaxed_in": "r²SCAN+U (U = 2.4 eV on Ni)", "starting_structure": "a calculated one from the Materials Project"}, "values": {"magnetic_order": "antiferromagnetic", "kind_of_order_is_decided_in_this_method": true, "net_moment_μB_per_formula_unit": 0.0, "site_moments_μB": {"Ni2": [0.97, -0.97], "O1": [0.12, -0.12], "O2": [0.17, -0.17]}, "list_of_orders": [{"order": "the ground state's order (spins opposed in none of the Ni2–Ni2 pairs at 2.77 Å, all at 2.84 Å, all at 4.85 Å, all at 5.05 Å, none at 5.06 Å and none at 5.09 Å)", "energy_meV_per_magnetic_atom": -6.6}, {"order": "spins opposed in none of the Ni2–Ni2 pairs at 2.77 Å, all at 2.84 Å, none at 4.85 Å, all at 5.05 Å, none at 5.06 Å and none at 5.09 Å", "energy_meV_per_magnetic_atom": -6.4}, {"order": "spins opposed in none of the Ni2–Ni2 pairs at 2.77 Å, all at 2.84 Å, all at 4.85 Å, none at 5.05 Å, none at 5.06 Å and all at 5.09 Å", "energy_meV_per_magnetic_atom": -5.3}, {"order": "spins opposed in none of the Ni2–Ni2 pairs at 2.77 Å, all at 2.84 Å, none at 4.85 Å, none at 5.05 Å, none at 5.06 Å and all at 5.09 Å", "energy_meV_per_magnetic_atom": -5.1}, {"order": "spins opposed in all of the Ni2–Ni2 pairs at 2.77 Å, all at 2.84 Å, all at 4.85 Å, none at 5.05 Å, all at 5.06 Å and all at 5.09 Å", "energy_meV_per_magnetic_atom": -1.6}, {"order": "parallel spins", "energy_meV_per_magnetic_atom": 0}]}, "ground_state": {"method": "r²SCAN+U", "program": "dft", "energy_above_hull_meV_per_atom": 34}, "notes_on_the_results": {"notes": ["By their coarse meshes of k-points, the list's energies can be several meV off.", "Spins are parallel out to 2.77 Å, and opposed in all of the Ni2–Ni2 pairs at 2.84 Å and in all at 2.93 Å. The spins form alternating (1 0 −1) layers, 2.4 Å apart.", "This is the lowest state found from 17 collinear starts. The list's distances and energies, per magnetic atom, are from rougher runs with fewer k-points, on the structure relaxed from parallel spins. With the two compared states relaxed and with the full k-points, this state lies 6.7 meV per magnetic atom below parallel spins. The list leaves out further states, from −1.0 up. The atoms that count as magnetic here are 2/3 of the Ni.", "The electrons with a U may settle in several states, and this is the lowest that a search found in this cell."]}}